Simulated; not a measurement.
{"formula": "Rb8Co3O8", "space_group": "C2/m", "property": "electric field gradients and quadrupole couplings", "method": {"name": "r²SCAN+U (U = 2.3 eV on Co)", "program": "dft", "known_error": "In our tests on 74 crystals, none a known magnet or with a U, 83 quadrupole couplings lay typically 10% from the measured ones, but small ones can be far off, and in four salts with nearly degenerate d orbitals Fe's Mössbauer splittings were mostly 1.6 to 3 times too large."}, "notes": ["The gradients are for atoms at rest. Vzz is the tensor's principal value of largest size. A coupling is the size of eQVzz/h, for the isotope's tabulated quadrupole moment Q (Stone, IAEA, INDC(NDS)-0833, 2021). A site's number counts its element's sites in the structure's order.", "The gradients are those of the magnetic state, whose order, uneven filling of the orbitals or slight distortion can give a site a gradient or an asymmetry that the structure's symmetry forbids. Where it makes a site's atoms differ, the largest is given. An NQR line leaves out the hyperfine field of that order, which would split it.", "The remaining notes are on the crystal's structure and ground state.", "In our tests on oxides, the gap in r²SCAN with a U missed measured ones by 0.5 eV on average, and was about as often too wide as too narrow.", "r²SCAN+U can choose the wrong magnetic order, or give one to a crystal that really has none."], "caution": "Some of these results are doubtful; see the notes after them.", "structure": {"cell": {"a": 20.187, "b": 5.692, "c": 8.159, "beta": 107.56}, "sites": [["Rb", "4i", 0.1065, 0, 0.4496], ["Rb", "4i", 0.1708, 0, 0.963], ["Rb", "4i", 0.3037, 0, 0.7081], ["Rb", "4i", 0.472, 0, 0.2593], ["Co", "2a", 0, 0, 0], ["Co", "4i", 0.3124, 0, 0.3029], ["O", "4i", 0.0197, 0, 0.81], ["O", "4i", 0.2285, 0, 0.3292], ["O", "4i", 0.322, 0, 0.095], ["O", "4i", 0.388, 0, 0.4846]], "relaxed_in": "r²SCAN+U (U = 2.3 eV on Co)", "starting_structure": "a calculated one from the Alexandria database"}, "values": {"sites": {"Rb1": {"Vzz_1e21_V_per_m2": 5.74, "asymmetry": 0.88, "isotope": "87Rb", "quadrupole_coupling_size_MHz": 18.5, "highest_NQR_line_MHz": 10.4}, "Rb2": {"Vzz_1e21_V_per_m2": 8.3, "asymmetry": 0.21, "isotope": "87Rb", "quadrupole_coupling_size_MHz": 26.8, "highest_NQR_line_MHz": 13.5}, "Rb3": {"Vzz_1e21_V_per_m2": 8.06, "asymmetry": 0.15, "isotope": "87Rb", "quadrupole_coupling_size_MHz": 26.0, "highest_NQR_line_MHz": 13.1}, "Rb4": {"Vzz_1e21_V_per_m2": 5.16, "asymmetry": 0.18, "isotope": "87Rb", "quadrupole_coupling_size_MHz": 16.6, "highest_NQR_line_MHz": 8.37}, "Co1": {"Vzz_1e21_V_per_m2": -26.3, "asymmetry": 0.01, "Vzz_axis": "towards a neighbouring O", "isotope": "59Co", "quadrupole_coupling_size_MHz": 267, "highest_NQR_line_MHz": 57.2}, "Co2": {"Vzz_1e21_V_per_m2": 11.1, "asymmetry": 0.06, "Vzz_axis": "along b", "isotope": "59Co", "quadrupole_coupling_size_MHz": 113, "highest_NQR_line_MHz": 24.3}, "O1": {"Vzz_1e21_V_per_m2": 0.69, "asymmetry": 0.56, "isotope": "17O", "quadrupole_coupling_size_MHz": 0.424, "highest_NQR_line_MHz": 0.121}, "O2": {"Vzz_1e21_V_per_m2": -3.06, "asymmetry": 0.38, "isotope": "17O", "quadrupole_coupling_size_MHz": 1.89, "highest_NQR_line_MHz": 0.553}, "O3": {"Vzz_1e21_V_per_m2": -3.21, "asymmetry": 0.36, "isotope": "17O", "quadrupole_coupling_size_MHz": 1.99, "highest_NQR_line_MHz": 0.582}, "O4": {"Vzz_1e21_V_per_m2": -3.21, "asymmetry": 0.43, "isotope": "17O", "quadrupole_coupling_size_MHz": 1.99, "highest_NQR_line_MHz": 0.576}}}, "ground_state": {"method": "r²SCAN+U", "program": "dft", "energy_above_hull_meV_per_atom": 6, "magnetic_order": "ferromagnetic", "kind_of_order_is_decided_in_this_method": false}, "notes_on_the_results": {"notes": ["By Löwdin's projections, Co1's d orbitals hold 7.17 electrons, and dxy + dx²−y² − (dxz + dyz)/2 − dz² is +0.10, with z along the axis of Vzz; Co2's d orbitals hold 7.08 electrons, and dxy + dx²−y² − (dxz + dyz)/2 − dz² is −0.36, with z along the axis of Vzz. These counts move charge from anions to cations, so they compare only between sites with like neighbours, and to about 0.03 electron. A positive imbalance makes Vzz more positive, but uneven p orbitals, which aren't counted, often outweigh it.", "Where the asymmetry is near 1, Vzz's sign and axis say little.", "The remaining notes are on the crystal's structure and ground state.", "The magnetic order is undecided, since the lowest states are too close to rank with confidence.", "The electrons with a U may settle in several states, and this is the lowest that a search found in this cell."]}, "run_times": {"this_property": ["r²SCAN+U single point with electric field gradients (19 atoms, 120 k-points, spin-polarised): 94 s on 16 vCPUs (Intel Xeon).", "r²SCAN+U single point (19 atoms, 120 k-points, spin-polarised): 68 s on 16 vCPUs (Intel Xeon).", "Together these used 43 vCPU-minutes."]}}